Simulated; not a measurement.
{"formula": "AgPtAuO4", "space_group": "Imma", "property": "plasma frequency and Fermi velocity", "method": {"name": "r²SCAN", "program": "The DFT code and BoltzTraP2 26.3.1", "known_error": "In our tests on 28 metals, its plasma frequencies missed the measured ones by 13% in the median and were mostly too high, most of all in the magnets Fe and FeSn, at 1.7 and 2.6 times the measured."}, "notes": ["BoltzTraP2 interpolated the bands from 520 irreducible k-points. The sums over the Fermi surface are at 300 K, without spin–orbit coupling. The plasma frequency is Drude's, unscreened. All electrons are taken to have one mean free path λ, which isn't calculated. Correlations that make electrons heavier are left out.", "The remaining notes are on the crystal's structure and ground state.", "r²SCAN puts Cu's and Ag's filled d levels too high, so such a compound's gap is typically 0.8 to 1.5 eV too narrow, and can close."], "caution": "Some of these results are doubtful; see the notes after them.", "structure": {"cell": {"a": 5.964, "b": 6.206, "c": 10.301}, "sites": [["Ag", "4e", 0, 0.25, 0.6565], ["Pt", "4a", 0, 0, 0], ["Au", "4c", 0.25, 0.25, 0.25], ["O", "8h", 0, 0.0398, 0.1932], ["O", "8i", 0.2155, 0.25, 0.9841]], "relaxed_in": "r²SCAN", "starting_structure": "a calculated one from the Alexandria database"}, "values": {"plasma_frequency_eV": 0.51, "rms_fermi_velocity_1e5_m_per_s": 0.79, "resistivity_times_mean_free_path_1e-16_ohm_m2": 167, "lowest_plasma_frequency_eV": 0.19, "highest_plasma_frequency_eV": 0.69, "resistivity_times_mean_free_path_along_best_axis_1e-16_ohm_m2": 95.2, "resistivity_times_mean_free_path_along_worst_axis_1e-16_ohm_m2": 827}, "ground_state": {"method": "r²SCAN", "program": "dft", "energy_above_hull_meV_per_atom": 97, "magnetic_order": "none"}, "notes_on_the_results": {"notes": ["The plasma frequency is 0.69 eV along b, 0.52 along a and 0.19 along c, with a root mean square of 0.51. On their own k-mesh, these sums have 0.21 states per eV and atom at the Fermi level.", "The resistivity times λ is 95.2 × 10⁻¹⁶ Ω m² along b, 159 along a and 827 along c, with a harmonic mean of 167.", "A plasma frequency under 0.2 eV may be mostly the k-mesh's noise.", "In this method it has few carriers, whose number rests on a slight overlap of the bands, so these figures are only rough."]}, "run_times": {"this_property": ["r²SCAN single point with band energies, 5 runs (14 atoms, 245 k-points): from 9 s (bands at 77 k-points) to 24 s (bands at 320 k-points) on 16 vCPUs (AMD EPYC), summing to 89 s.", "BoltzTraP2, band interpolation and Boltzmann transport, 3 runs (14 atoms, 4 bands): from 3 s (77 irreducible k-points) to 5 s (520 irreducible k-points) on 4 vCPUs (AMD EPYC), summing to 12 s.", "Together these used 25 vCPU-minutes."]}}